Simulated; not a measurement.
{"material": "amorphous SiO₂/largely crystalline HfO₂ with an oxide layer of 75% Mo and 25% V", "family": "dipole layers between amorphous silica and largely crystalline hafnia", "design": {"dopant": "V", "codopant": "Mo", "share": 75}, "added_cations_1e14_per_cm2": {"Mo": 5.44, "V": 1.81}, "method": "Learned potentials made this structure. NEP89 quenched the two films, and PET-MAD relaxed them, and then, with every mass set to 25 u, melted the middle of the stack at 5000 K, held it at 3200 K for 4.5 ps, cooled it to 1400 K in 9 ps and then to 100 K, and relaxed it. r²SCAN at 500 eV (PAW, Γ point, dipole correction) then relaxed it for up to 12 steps, towards 0.12 eV/Å. Atoms tagged 0 stayed where the potentials put them, and those tagged 2 moved as one body. The undoped stacks' and crystalline oxides' values were calculated beforehand in the DFT code, with the same PAW files. A threshold shift is the vacuum step of a blank, which is the same stack with a layer of HfO₂, less this stack's.", "check_against_measurements": "This method missed its check: for six elements, differences between mean shifts were 0.32 V off, where 0.25 was allowed and predicting no change gives 0.44. That supports a large change's direction, and not its size. The other quantities are unchecked. No measured shift was compared for Mo. No measured shift was compared for V.", "limits": "There is no silicon channel, gate metal or fixed charge, and the layer was put at the interface by hand. The potentials have no explicit long-range electrostatics. PET-MAD's energies favour large dipoles more than r²SCAN's do, so it probably exaggerates differences between layers. The slab's free faces can set its gap. The melt's height is fixed by an assumed volume for each oxide, which the added thickness mostly repeats.", "note": "This is one small glass. Its step scatters from glass to glass by 0.6 to 1.2 V, depending on the layer, so only the mean of many is a prediction. A state's shares are as the DFT code divides it among the atoms, and another division would give other shares.", "zero_of_the_shifts": "The blank only adds HfO₂ to HfO₂, which should shift nothing, yet its vacuum step lies 0.26 ± 0.05 V from that of the stack with no layer, for an unknown cause. So the zero of these shifts is unsure by about that much, and those from the blank were mostly more negative than the measured ones. This layer's mean shift is negative from the blank and positive from the stack with no layer, so the calculation doesn't show which way it moves a threshold.", "threshold_shift_of_all_cells_V": {"mean": -0.216, "standard_error": 0.086, "cells": 121, "mean_from_the_stack_with_no_layer": 0.033}, "r2SCAN": {"vacuum_step_hafnia_less_silica_eV": -1.252, "slab_gap_eV": 2.125, "highest_filled_state_shares": {"O": 0.95, "Si": 0.0, "Hf": 0.05, "Mo": 0.0, "V": 0.0}, "lowest_empty_state_shares": {"O": 0.24, "Si": 0.0, "Hf": 0.03, "Mo": 0.01, "V": 0.73}, "threshold_shift_V": -0.165, "largest_force_left_eV_per_angstrom": 0.065, "dopants": {"Mo": {"effective_coordination_number": 3.98, "oxygen_bond_angstrom": 1.792, "share_of_its_oxygens_on_Si": 0.13, "share_of_its_oxygens_on_Hf": 0.39}, "V": {"effective_coordination_number": 4.36, "oxygen_bond_angstrom": 1.783, "share_of_its_oxygens_on_Si": 0.0, "share_of_its_oxygens_on_Hf": 0.7}}, "Si_O_Si_bridges": 46, "oxygens_on_one_Si": 4, "O_O_bonds": 0}, "structure_from_the_learned_potentials": {"cell_angstrom": [10.5, 10.5, 31.0], "elements": "O O O O O O Si O O O O O Si Si O O Si O O Si O O Si Si O O O Si O Si Si O O O O O Si O O O Si O O Si Si Si O Si Si Si Si Si O O Si Si O O O O O Si O O Si O O O O O O O Hf O Hf Hf O Hf Hf Hf O Hf O O O O O O O Hf Hf O Hf Hf O O O O Hf O O O Hf O O O O Hf O O O O O Hf O O O Hf Hf Hf O Hf O O O Hf Hf O O O O O O O O O O Hf Hf O O O Hf O O O Mo O O O Mo V O Mo Mo O O O Mo O O O O O O O O O O O O O Mo V O", "tags": "1101110100001111010000111111010101100110101000101111100111111001100000012111212122221221212121112122112121121112211121111222212211221222212111221111111111111111111111111111111", "positions_angstrom": [[9.19, 3.364, 11.674], [2.165, 0.02, 13.148], [5.738, 10.232, 6.503], [5.738, 7.298, 13.488], [4.602, 6.158, 11.466], [4.725, 1.984, 10.339], [6.43, 6.566, 7.731], [1.945, 5.894, 11.408], [1.25, 0.537, 7.616], [0.655, 1.933, 5.495], [3.642, 8.702, 6.941], [6.142, 5.999, 9.253], [4.96, 2.862, 11.688], [5.221, 6.954, 10.217], [10.065, 1.312, 9.282], [6.937, 1.125, 14.816], [0.728, 7.141, 8.132], [2.2, 1.774, 9.714], [9.621, 7.134, 5.585], [8.644, 1.46, 8.47], [10.139, 5.967, 7.889], [3.02, 0.403, 5.823], [4.283, 6.826, 12.925], [0.662, 0.248, 13.7], [9.58, 3.68, 14.282], [0.022, 1.551, 13.029], [10.222, 7.053, 12.215], [2.508, 4.772, 12.445], [0.461, 9.756, 5.39], [6.442, 8.45, 12.531], [0.999, 1.764, 8.652], [6.035, 8.171, 10.954], [2.16, 6.698, 7.48], [0.665, 7.254, 9.692], [6.417, 3.582, 11.436], [4.944, 6.432, 7.016], [1.363, 0.512, 5.999], [7.818, 2.35, 9.581], [10.232, 9.463, 13.506], [7.773, 0.113, 8.244], [3.618, 0.95, 9.82], [8.379, 9.39, 6.073], [8.087, 5.307, 16.31], [7.14, 9.61, 7.13], [4.124, 10.233, 6.88], [3.674, 7.267, 7.652], [5.988, 9.923, 12.984], [10.28, 2.947, 6.48], [0.994, 7.18, 11.228], [9.485, 8.066, 13.25], [2.758, 9.461, 12.078], [7.772, 2.675, 11.184], [3.614, 3.734, 11.888], [0.056, 8.493, 7.536], [9.87, 8.713, 6.084], [6.444, 0.955, 13.296], [1.517, 8.682, 11.452], [3.578, 8.286, 12.807], [3.13, 6.333, 17.324], [9.466, 7.246, 14.661], [7.564, 1.368, 12.156], [9.252, 5.818, 6.533], [8.962, 2.128, 7.018], [8.029, 8.355, 12.68], [10.249, 3.134, 12.897], [9.746, 4.379, 5.889], [3.961, 7.389, 9.247], [6.796, 8.162, 7.794], [7.65, 5.815, 6.938], [4.055, 0.388, 8.374], [0.745, 3.134, 7.796], [3.524, 10.243, 10.897], [5.145, 6.688, 24.08], [8.679, 1.73, 21.913], [5.031, 0.541, 20.084], [6.911, 8.286, 21.426], [5.144, 2.804, 25.553], [8.751, 0.479, 19.879], [3.394, 4.1, 25.183], [1.741, 0.538, 20.203], [1.645, 2.805, 25.555], [6.896, 9.352, 25.181], [10.395, 0.322, 23.795], [6.894, 2.851, 23.599], [8.505, 0.706, 17.94], [5.147, 8.057, 25.551], [5.144, 10.497, 25.605], [5.503, 0.468, 18.066], [3.393, 2.85, 23.598], [1.401, 5.617, 20.127], [3.395, 9.351, 25.181], [1.676, 9.531, 21.637], [6.892, 4.101, 25.183], [10.363, 3.0, 21.524], [5.27, 4.162, 21.658], [9.963, 4.597, 20.128], [3.395, 0.323, 23.791], [7.242, 4.362, 20.055], [8.643, 6.687, 24.081], [10.398, 8.101, 23.594], [0.075, 9.556, 19.586], [1.614, 1.727, 21.922], [10.395, 9.348, 25.182], [10.41, 1.639, 20.0], [3.396, 5.573, 23.794], [4.378, 8.718, 17.135], [3.637, 0.826, 15.903], [1.644, 6.687, 24.079], [1.724, 4.149, 18.677], [9.944, 3.452, 17.3], [5.23, 9.479, 21.451], [8.645, 8.056, 25.552], [8.644, 10.498, 25.61], [6.893, 2.879, 21.529], [5.175, 4.836, 18.334], [10.09, 7.092, 20.039], [10.396, 2.848, 23.601], [6.946, 1.072, 16.836], [10.465, 8.393, 21.528], [3.374, 3.304, 21.522], [1.8, 0.875, 18.057], [5.146, 1.438, 24.08], [3.396, 8.1, 23.596], [1.644, 5.246, 25.606], [5.144, 5.247, 25.608], [5.364, 5.625, 20.238], [1.645, 1.437, 24.082], [8.646, 2.806, 25.556], [3.369, 9.819, 19.804], [5.17, 1.691, 21.928], [8.641, 5.247, 25.609], [6.893, 5.573, 23.793], [1.58, 6.944, 21.93], [6.898, 8.102, 23.595], [1.644, 8.055, 25.55], [6.897, 0.325, 23.793], [1.646, 10.496, 25.608], [3.411, 8.279, 21.259], [10.394, 4.101, 25.185], [7.186, 6.695, 20.199], [5.127, 6.967, 21.9], [8.623, 9.459, 21.356], [8.647, 1.438, 24.084], [10.392, 5.573, 23.795], [0.467, 5.374, 15.616], [1.182, 3.911, 12.822], [6.111, 8.617, 17.75], [4.566, 7.465, 19.41], [3.386, 5.132, 20.436], [0.812, 0.517, 15.316], [0.164, 7.979, 18.308], [3.227, 7.703, 18.098], [6.766, 3.104, 17.004], [0.839, 4.36, 17.087], [9.033, 5.421, 14.807], [2.001, 3.093, 16.154], [7.921, 5.482, 13.547], [5.277, 4.928, 15.565], [2.1, 1.288, 16.39], [6.484, 6.925, 17.444], [6.942, 1.448, 20.079], [3.422, 1.89, 20.06], [5.138, 1.901, 12.989], [1.625, 8.569, 17.401], [6.97, 9.411, 16.476], [2.148, 7.516, 19.627], [6.851, 9.159, 19.368], [8.696, 6.893, 22.022], [8.563, 4.316, 22.091], [0.483, 6.154, 18.045], [9.289, 8.305, 17.412], [1.491, 4.204, 21.65], [6.247, 4.815, 16.918], [8.539, 5.436, 20.772], [3.288, 5.708, 13.581]]}, "structure_after_r2SCAN": {"cell_angstrom": [10.5, 10.5, 31.0], "elements": "O O O O O O Si O O O O O Si Si O O Si O O Si O O Si Si O O O Si O Si Si O O O O O Si O O O Si O O Si Si Si O Si Si Si Si Si O O Si Si O O O O O Si O O Si O O O O O O O Hf O Hf Hf O Hf Hf Hf O Hf O O O O O O O Hf Hf O Hf Hf O O O O Hf O O O Hf O O O O Hf O O O O O Hf O O O Hf Hf Hf O Hf O O O Hf Hf O O O O O O O O O O Hf Hf O O O Hf O O O Mo O O O Mo V O Mo Mo O O O Mo O O O O O O O O O O O O O Mo V O", "tags": "1101110100001111010000111111010101100110101000101111100111111001100000012111212122221221212121112122112121121112211121111222212211221222212111221111111111111111111111111111111", "positions_angstrom": [[9.23, 3.425, 11.605], [2.169, 0.044, 13.128], [5.738, 10.232, 6.503], [5.778, 7.344, 13.461], [4.628, 6.189, 11.471], [4.737, 2.039, 10.301], [6.43, 6.566, 7.731], [1.999, 5.933, 11.373], [1.25, 0.537, 7.616], [0.655, 1.933, 5.495], [3.642, 8.702, 6.941], [6.142, 5.999, 9.253], [4.996, 2.9, 11.657], [5.229, 6.966, 10.206], [10.066, 1.306, 9.279], [6.956, 1.119, 14.779], [0.728, 7.141, 8.132], [2.204, 1.776, 9.71], [9.621, 7.134, 5.585], [8.644, 1.46, 8.47], [10.139, 5.967, 7.889], [3.02, 0.403, 5.823], [4.312, 6.873, 12.923], [0.663, 0.297, 13.65], [9.588, 3.709, 14.216], [0.052, 1.594, 12.941], [10.31, 7.078, 12.251], [2.546, 4.816, 12.422], [0.461, 9.756, 5.39], [6.488, 8.472, 12.48], [0.999, 1.764, 8.652], [6.054, 8.188, 10.914], [2.16, 6.698, 7.48], [0.643, 7.259, 9.691], [6.448, 3.625, 11.407], [4.944, 6.432, 7.016], [1.363, 0.512, 5.999], [7.825, 2.375, 9.557], [10.237, 9.506, 13.481], [7.773, 0.113, 8.244], [3.638, 0.98, 9.812], [8.379, 9.39, 6.073], [8.033, 5.302, 16.236], [7.14, 9.61, 7.13], [4.124, 10.233, 6.88], [3.674, 7.267, 7.652], [6.052, 9.955, 12.908], [10.28, 2.947, 6.48], [1.037, 7.21, 11.211], [9.514, 8.093, 13.236], [2.791, 9.496, 12.064], [7.805, 2.724, 11.152], [3.656, 3.774, 11.888], [0.056, 8.493, 7.536], [9.87, 8.713, 6.084], [6.488, 0.982, 13.251], [1.575, 8.711, 11.396], [3.608, 8.334, 12.813], [3.063, 6.321, 17.296], [9.443, 7.279, 14.648], [7.62, 1.429, 12.139], [9.252, 5.818, 6.533], [8.962, 2.128, 7.018], [8.078, 8.356, 12.599], [10.277, 3.181, 12.838], [9.746, 4.379, 5.889], [3.961, 7.389, 9.247], [6.796, 8.162, 7.794], [7.65, 5.815, 6.938], [4.055, 0.388, 8.374], [0.745, 3.134, 7.796], [3.576, 10.291, 10.909], [5.066, 6.689, 24.044], [8.604, 1.729, 21.873], [4.95, 0.54, 20.03], [6.843, 8.283, 21.393], [5.066, 2.805, 25.517], [8.673, 0.468, 19.855], [3.316, 4.101, 25.147], [1.668, 0.541, 20.156], [1.566, 2.806, 25.519], [6.817, 9.352, 25.145], [10.316, 0.322, 23.759], [6.816, 2.852, 23.563], [8.442, 0.718, 17.919], [5.069, 8.057, 25.515], [5.066, 10.498, 25.569], [5.452, 0.44, 18.038], [3.314, 2.85, 23.562], [1.34, 5.614, 20.088], [3.316, 9.352, 25.145], [1.609, 9.531, 21.593], [6.814, 4.101, 25.147], [10.298, 2.995, 21.49], [5.197, 4.163, 21.621], [9.887, 4.595, 20.106], [3.316, 0.324, 23.755], [7.187, 4.343, 20.023], [8.564, 6.688, 24.045], [10.32, 8.102, 23.558], [0.01, 9.551, 19.549], [1.544, 1.728, 21.884], [10.316, 9.349, 25.146], [10.336, 1.632, 19.971], [3.317, 5.574, 23.758], [4.36, 8.676, 17.079], [3.598, 0.813, 15.887], [1.566, 6.688, 24.043], [1.651, 4.139, 18.65], [9.919, 3.448, 17.216], [5.172, 9.479, 21.389], [8.567, 8.056, 25.516], [8.566, 10.498, 25.574], [6.809, 2.872, 21.495], [5.142, 4.841, 18.28], [10.045, 7.091, 20.002], [10.317, 2.849, 23.565], [6.893, 1.032, 16.796], [10.408, 8.392, 21.495], [3.303, 3.296, 21.488], [1.729, 0.874, 18.019], [5.067, 1.438, 24.044], [3.317, 8.101, 23.56], [1.566, 5.247, 25.57], [5.066, 5.248, 25.572], [5.288, 5.615, 20.191], [1.566, 1.438, 24.046], [8.568, 2.807, 25.52], [3.294, 9.816, 19.757], [5.082, 1.697, 21.89], [8.562, 5.247, 25.573], [6.815, 5.574, 23.757], [1.513, 6.944, 21.891], [6.82, 8.102, 23.559], [1.566, 8.056, 25.514], [6.819, 0.326, 23.757], [1.567, 10.497, 25.572], [3.346, 8.284, 21.217], [10.315, 4.102, 25.149], [7.11, 6.681, 20.182], [5.041, 6.97, 21.856], [8.562, 9.443, 21.336], [8.568, 1.439, 24.048], [10.314, 5.574, 23.759], [0.456, 5.386, 15.566], [1.209, 3.961, 12.778], [6.082, 8.58, 17.73], [4.532, 7.478, 19.354], [3.319, 5.119, 20.389], [0.788, 0.612, 15.259], [0.123, 7.986, 18.282], [3.18, 7.708, 18.038], [6.666, 3.074, 16.916], [0.802, 4.381, 17.048], [9.024, 5.444, 14.753], [2.029, 3.131, 16.153], [7.949, 5.518, 13.466], [5.237, 4.954, 15.514], [2.075, 1.326, 16.367], [6.462, 6.893, 17.426], [6.865, 1.437, 20.058], [3.348, 1.892, 20.015], [5.182, 1.925, 12.944], [1.589, 8.557, 17.367], [6.938, 9.393, 16.46], [2.109, 7.504, 19.582], [6.845, 9.143, 19.331], [8.626, 6.876, 21.98], [8.489, 4.318, 22.082], [0.424, 6.152, 18.001], [9.264, 8.311, 17.368], [1.422, 4.2, 21.611], [6.213, 4.801, 16.858], [8.465, 5.427, 20.761], [3.303, 5.759, 13.567]]}, "run_times": ["melt and quench of 2 cells with the learned potential PET-MAD, 64 runs (175 atoms): 3,344 to 6,126 s each on 4 vCPUs (AMD EPYC, Intel Xeon).", "r²SCAN relaxation, 128 runs (175 atoms): 108 to 1,922 s each on 16 vCPUs (AMD EPYC, Intel Xeon).", "HSE06 single point, 3 runs (175 atoms): 608 to 1,364 s each on 16 vCPUs (AMD EPYC, Intel Xeon)."]}